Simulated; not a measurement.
{"formula": "YSc2Ni9", "space_group": "R-3m", "property": "magnetic moments under pressure", "method": {"name": "r²SCAN, from cells of slightly less and more volume with the shape and atoms relaxed, at 0 K", "program": "dft", "known_error": "In our tests of r²SCAN on three strongly magnetic metals, the net moment's fall with pressure was within 12% of the measured one in two of them, but three times too small in YFe₂, and in 29 crystals whose d ln m/d ln V was 1 or more, another meta-GGA found no magnetic order in half, and typically differed by a factor of two in the rest."}, "caution": "The crystal's structure or ground state is in some doubt; see the notes after the results.", "structure": {"cell": {"a": 4.837, "c": 23.559}, "sites": [["Y", "3a", 0, 0, 0], ["Sc", "6c", 0, 0, 0.141], ["Ni", "3b", 0, 0, 0.5], ["Ni", "6c", 0, 0, 0.3336], ["Ni", "18h", 0.165, 0.835, 0.249]], "relaxed_in": "r²SCAN", "starting_structure": "a calculated one from the Alexandria database"}, "values": {"log_moment_slope_with_log_volume": 2.24, "hydrostatic_bulk_modulus_GPa": 161}, "ground_state": {"method": "r²SCAN", "program": "dft", "energy_above_hull_meV_per_atom": 0, "magnetic_order": "ferromagnetic"}, "notes_on_the_results": {"notes": ["With 2% less and more volume (steps of 0.02 in ln V), and the shape and atoms relaxed, in the same magnetic order, the pressure changes by +3.36 and −3.07 GPa, which is a bulk modulus of 161 GPa. Each 1% of volume changes a by 0.34% and c by 0.32%.", "The integral of the spin density's size, which is 0.28 μB per atom, changes by −4.44% when squeezed and by +4.53% when stretched, so d ln m/d ln V is 2.24. The net moment changes by −0.049 and +0.047 μB per formula unit.", "The remaining notes are on the crystal's structure and ground state.", "DFT often gives a metal weak moments that the real one lacks, so this one's may not be real."]}, "run_times": {"this_property": ["r²SCAN relaxation in a fixed cell, 5 runs (12 atoms, 500 k-points, spin-polarised): from 12 s (1 step) to 54 s (3 steps) on 16 vCPUs, summing to 3.2 min."]}}